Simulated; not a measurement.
{"formula": "SiS2", "space_group": "P2_1/c", "property": "point defect", "of": {"defect": "interstitial H"}, "method": {"name": "HSE06 supercell at one k-point, with the atoms held where r²SCAN left them after a search in PBEsol, and corrected for its size", "program": "VASP 6.6.1, with our DFT code for the band gap and the permittivities, and pydefect 0.10.1 for the correction", "known_error": "Hydrogen's levels were 0.09 eV from measured ones on average in eight semiconductors, though in wide gaps it came out deep where a shallow state is also seen."}, "notes": ["Charges from +1 to −1 were calculated, in a supercell of 72 atoms whose images lie 10.5 Å apart. There, at one mean-value k-point, away from Γ, VASP relaxed twelve defect structures with PBEsol, and then, with r²SCAN, the best at each charge that the defect held. A relaxation stops, often at its first step in the second functional, once it is predicted to gain under 4 meV more in the first or 8 meV in the second, and that gain is counted. One that runs out of steps may have up to 50 meV left. The size correction (after Kumagai and Oba) uses a static permittivity of 5.5 to 6.4 by axis.", "Only its likeliest places were calculated, so a lower one may have been missed. Only the nearest neighbours are listed, so longer bonds may be left out.", "The remaining notes are on the crystal's structure and ground state.", "The gap in r²SCAN is typically 20 to 30% too narrow, by our tests."], "caution": "Some of these results are doubtful; see the notes after them.", "structure": {"cell": {"a": 7.39, "b": 7.52, "c": 15.081, "beta": 101.89}, "sites": [["Si", "4e", 0.0591, 0.1406, 0.3365], ["Si", "4e", 0.1966, 0.1294, 0.6645], ["Si", "4e", 0.3653, 0.1295, 0.0009], ["S", "4e", 0.0863, 0.611, 0.9036], ["S", "4e", 0.0894, 0.1276, 0.921], ["S", "4e", 0.2242, 0.6228, 0.2308], ["S", "4e", 0.2554, 0.1409, 0.2495], ["S", "4e", 0.4054, 0.1372, 0.5843], ["S", "4e", 0.4143, 0.6184, 0.5713]], "relaxed_in": "r²SCAN", "starting_structure": "a calculated one from the Materials Project"}, "values": {"host_band_gap_eV": 3.86, "stable_charges": [1, -1], "transition_levels": [{"charges": "+1/-1", "above_valence_band_eV": 2.35, "below_conduction_band_eV": 1.51}]}, "ground_state": {"method": "r²SCAN", "program": "our DFT code", "energy_above_hull_meV_per_atom": 18, "magnetic_order": "none"}, "notes_on_the_results": {"notes": ["VASP then ran HSE06 on four of the defect's structures and on the perfect cell, with the atoms held. Those are the states that were stable in r²SCAN or might become so, and the hybrid hasn't tested any other charge. The valence-band top is the perfect cell's highest level, moved by r²SCAN's step from its k-point to the true top, and the gap of 3.9 eV is HSE06's by our DFT code.", "As the Fermi level rises through the gap, the defect's charge goes from +1 to −1. (+1/−1) lies 2.35 eV above the valence-band top and 1.51 eV below the conduction-band bottom. It takes more than one electron at once (negative U), and there the charge 0 lies 0.56 eV higher.", "Counting from the valence-band top, the study from r²SCAN's energies, in the same gap, has (+1/−1) at 2.34 eV.", "At a charge of +1, it has 1 S at 1.46 Å. At a charge of −1, it has 1 Si at 1.57 Å.", "HSE06 often makes so wide a gap too narrow, by a few tenths of an eV or, in the widest, by over 2 eV, so levels may lie further from one edge or both than is given, and one just inside the true gap may be missed.", "The remaining notes are on the crystal's structure and ground state.", "The crystal lies 18 meV per atom above another structure of this formula, one built by analogy with a form of GeS₂, in space group P2_1/c too, whose strongest bonds, judged by their lengths, form layers.", "Another structure of this formula, a measured one (COD 1010272) in space group Ibam, whose strongest bonds, judged by their lengths, form chains, lies 16 meV per atom below the crystal."]}, "run_times": {"this_property": ["Our DFT code, r²SCAN single point (36 atoms, 12 k-points): 10 s on 4 vCPUs (AMD EPYC).", "Our DFT code, HSE06 single point with band energies (36 atoms, 9 k-points, bands at 1 k-point): 1.7 min on 32 vCPUs (AMD EPYC).", "Our DFT code, r²SCAN single point with band energies (36 atoms, 24 k-points, bands at 4 k-points): 14 s on 16 vCPUs (AMD EPYC).", "Our DFT code, r²SCAN DFPT Γ-point phonons, permittivity and Born charges with their ground state (36 atoms, 12 k-points, further k-points of its own for the field's response): 2.0 min on 16 vCPUs (AMD EPYC).", "pydefect, finite-size charge corrections, 23 runs: 2 to 4 s each on 4 vCPUs (AMD EPYC), summing to 64 s.", "Its runs, timed or not, include those on the perfect crystal, and the semilocal search for the defect's structures."]}}